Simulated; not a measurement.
{"formula": "Sc4Rh3Ge", "space_group": "Pmmm", "property": "plasma frequency and Fermi velocity", "method": {"name": "r²SCAN", "program": "The DFT code and BoltzTraP2 26.3.1", "known_error": "In our tests on 28 metals, its plasma frequencies missed the measured ones by 13% in the median and were mostly too high, most of all in the magnets Fe and FeSn, at 1.7 and 2.6 times the measured."}, "notes": ["BoltzTraP2 interpolated the bands from 1690 irreducible k-points. The sums over the Fermi surface are at 300 K, without spin–orbit coupling. The plasma frequency is Drude's, unscreened. All electrons are taken to have one mean free path λ, which isn't calculated. Correlations that make electrons heavier are left out."], "structure": {"cell": {"a": 3.252, "b": 4.569, "c": 9.196}, "sites": [["Sc", "1a", 0, 0, 0], ["Sc", "1c", 0, 0, 0.5], ["Sc", "2r", 0, 0.5, 0.2427], ["Rh", "1f", 0.5, 0.5, 0], ["Rh", "2s", 0.5, 0, 0.2499], ["Ge", "1h", 0.5, 0.5, 0.5]], "relaxed_in": "r²SCAN", "starting_structure": "a calculated one from the Alexandria database"}, "values": {"plasma_frequency_eV": 4.16, "rms_fermi_velocity_1e5_m_per_s": 5.5, "resistivity_times_mean_free_path_1e-16_ohm_m2": 16.4, "lowest_plasma_frequency_eV": 3.76, "highest_plasma_frequency_eV": 4.48, "resistivity_times_mean_free_path_along_best_axis_1e-16_ohm_m2": 15.2, "resistivity_times_mean_free_path_along_worst_axis_1e-16_ohm_m2": 17.9}, "ground_state": {"method": "r²SCAN", "program": "dft", "energy_above_hull_meV_per_atom": 83, "magnetic_order": "none"}, "notes_on_the_results": {"notes": ["The plasma frequency is 4.48 eV along b, 4.22 along c and 3.76 along a, with a root mean square of 4.16. On their own k-mesh, these sums have 0.37 states per eV and atom at the Fermi level.", "The resistivity times λ is 15.2 × 10⁻¹⁶ Ω m² along b, 16.2 along c and 17.9 along a, with a harmonic mean of 16.4."]}, "run_times": {"this_property": ["r²SCAN single point with band energies (8 atoms, 324 k-points, bands at 108 k-points): 26 s on 4 vCPUs (Intel Xeon).", "r²SCAN single point with band energies, 7 runs (8 atoms, 324 k-points): from 10 s (bands at 249 k-points) to 18 s (bands at 845 k-points) on 16 vCPUs, summing to 94 s.", "BoltzTraP2, band interpolation and Boltzmann transport, 4 runs (8 atoms, 9 bands): from 5 s (249 irreducible k-points) to 20 s (1,690 irreducible k-points) on 4 vCPUs (AMD EPYC), summing to 38 s.", "Together these used 29 vCPU-minutes."]}}